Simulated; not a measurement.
{"formula": "Sc2HfCo3", "space_group": "P-3m1", "property": "electric field gradients and quadrupole couplings", "method": {"name": "r²SCAN", "program": "dft", "known_error": "In our tests on 74 crystals, none a known magnet or with a U, 83 quadrupole couplings lay typically 10% from the measured ones, but small ones can be far off, and in four salts with nearly degenerate d orbitals Fe's Mössbauer splittings were mostly 1.6 to 3 times too large."}, "notes": ["The gradients are for atoms at rest. Vzz is the tensor's principal value of largest size. A coupling is the size of eQVzz/h, for the isotope's tabulated quadrupole moment Q (Stone, IAEA, INDC(NDS)-0833, 2021). A site's number counts its element's sites in the structure's order.", "Spin–orbit coupling is left out, which can move the gradients at and beside Hf. In our tests it moved some heavy elements' by next to nothing, and Bi's in Bi₂Se₃ by over half.", "The gradients are those of the magnetic state, whose order, uneven filling of the orbitals or slight distortion can give a site a gradient or an asymmetry that the structure's symmetry forbids. Where it makes a site's atoms differ, the largest is given. An NQR line leaves out the hyperfine field of that order, which would split it.", "The remaining notes are on the crystal's structure and ground state.", "r²SCAN puts the magnetic metals Cr, Fe and Co too low in energy beside many of their compounds, so one that has been made can seem unstable, most of all where that element is among its competing phases.", "r²SCAN can give a metal moments that are too large, or that the real one lacks, and can choose the wrong order."], "caution": "Some of these results are doubtful; see the notes after them.", "structure": {"cell": {"a": 4.446, "c": 10.9}, "sites": [["Sc", "1a", 0, 0, 0], ["Sc", "1b", 0, 0, 0.5], ["Sc", "2d", "1/3", "2/3", 0.1639], ["Hf", "2d", "1/3", "2/3", 0.6676], ["Co", "2c", 0, 0, 0.2536], ["Co", "2d", "1/3", "2/3", 0.4166], ["Co", "2d", "1/3", "2/3", 0.9131]], "relaxed_in": "r²SCAN", "starting_structure": "a calculated one from the Alexandria database"}, "values": {"sites": {"Sc1": {"Vzz_1e21_V_per_m2": 0.18, "asymmetry": 0.0, "Vzz_axis": "along c (towards a neighbouring Co)", "isotope": "45Sc", "quadrupole_coupling_size_MHz": 0.937, "highest_NQR_line_MHz": 0.201}, "Sc2": {"Vzz_1e21_V_per_m2": -0.31, "asymmetry": 0.0, "Vzz_axis": "along c (towards a neighbouring Co)", "isotope": "45Sc", "quadrupole_coupling_size_MHz": 1.67, "highest_NQR_line_MHz": 0.357}, "Sc3": {"Vzz_1e21_V_per_m2": 0.13, "asymmetry": 0.0, "Vzz_axis": "along c (towards a neighbouring Co)", "isotope": "45Sc", "quadrupole_coupling_size_MHz": 0.706, "highest_NQR_line_MHz": 0.151}, "Hf": {"Vzz_1e21_V_per_m2": -0.36, "asymmetry": 0.0, "isotope": "177Hf", "quadrupole_coupling_size_MHz": 28.9, "highest_NQR_line_MHz": 6.2}, "Co1": {"Vzz_1e21_V_per_m2": -0.05, "asymmetry": 0.0, "isotope": "59Co", "quadrupole_coupling_size_MHz": 0.458, "highest_NQR_line_MHz": 0.098}, "Co2": {"Vzz_1e21_V_per_m2": -0.17, "asymmetry": 0.0, "isotope": "59Co", "quadrupole_coupling_size_MHz": 1.77, "highest_NQR_line_MHz": 0.379}, "Co3": {"Vzz_1e21_V_per_m2": 0.28, "asymmetry": 0.0, "isotope": "59Co", "quadrupole_coupling_size_MHz": 2.83, "highest_NQR_line_MHz": 0.606}}}, "ground_state": {"method": "r²SCAN", "program": "dft", "energy_above_hull_meV_per_atom": 1, "magnetic_order": "ferromagnetic"}, "notes_on_the_results": {"notes": ["At Hf, Co1, Co2 and Co3, a coarser mesh of k-points may change the gradient by up to a quarter, or by 0.04 × 10²¹ V/m² where it is small."]}, "run_times": {"this_property": ["r²SCAN single point with electric field gradients, 2 runs (12 atoms, spin-polarised): 84 s (605 k-points) and 2.4 min (1,125 k-points) on 16 vCPUs (Intel Xeon)."]}}